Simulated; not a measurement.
{"formula": "CuInHfS3", "space_group": "Cmcm", "property": "orbital make-up of the electronic states", "method": {"name": "r²SCAN, with Löwdin's projections of the states", "program": "our DFT code", "known_error": "In our tests on 61 crystals, our DFT code and VASP agreed within 0.05 eV on a centre and 1 point on a share nine times in ten, but another choice of orbitals often changes a share by 10 to 60% of itself, and typically moves a centre by 0.1 eV, or by 0.3 for an early metal's d and 0.7 for a metal's p."}, "notes": ["Our DFT code projects the states on free atoms' orbitals, made orthogonal by Löwdin's method, and our own script averages over energy, so counts and shares are approximate.", "A shell's centre is the mean energy of the middle 80% of its filled states, over all its element's atoms, and its marks are the means around their 10% and 90% points. Its count includes its share of the bonds, so a formally empty shell has one too.", "Energies are from the valence-band top, and states are counted down to −12 eV, or −17 for In 5s, In 5p, Hf 5d and S 3p. A shell may have gaps between its marks, so its centre is a mean and needn't be a level. Weight in a distant band can pull a mark far out, and the centre too.", "The shares of the highest filled and the lowest empty state are means over any states that are degenerate with them. Those within 0.3 eV can differ, since a flatter band nearby can outweigh that state.", "The rest of the states lies in shells that aren't named, such as most elements' outer s, or in no orbital, as between the atoms. Most metals' empty p shells aren't projected on, so their neighbours' counts and shares take in part of that weight.", "These states are calculated without spin–orbit coupling, which would split Hf 5d and In 5p.", "The remaining notes are on the crystal's structure and ground state.", "r²SCAN puts Cu's and Ag's filled d levels too high, so such a compound's gap is typically 0.6 to 1.1 eV too narrow, and can close."], "values": {"filled_shells": {"Cu 3d": {"electrons_per_atom": 9.6, "centre_eV": -2.53, "lower_mark_eV": -4.2, "upper_mark_eV": -1.0}, "In 5s": {"electrons_per_atom": 1.8, "centre_eV": -3.2, "lower_mark_eV": -6.2, "upper_mark_eV": -0.9}, "In 5p": {"electrons_per_atom": 0.9, "centre_eV": null, "lower_mark_eV": null, "upper_mark_eV": -1.5}, "Hf 5d": {"electrons_per_atom": 2.7, "centre_eV": null, "lower_mark_eV": null, "upper_mark_eV": -1.4}, "S 3p": {"electrons_per_atom": 4.7, "centre_eV": -3.59, "lower_mark_eV": -5.7, "upper_mark_eV": -1.1}}, "shares_within_0.3_eV_of_the_valence_band_top_percent": {"S 3p": 53, "Cu 3d": 24, "In 5s": 15, "Hf 5d": 4, "In 5p": 2, "the rest": 2}, "shares_within_0.3_eV_of_the_conduction_band_bottom_percent": {"Hf 5d": 70, "S 3p": 12, "In 5p": 8, "Cu 3d": 2, "In 5s": 1, "the rest": 9}, "shares_of_the_highest_filled_state_percent": {"S 3p": 47, "In 5s": 26, "Cu 3d": 23, "In 5p": 2, "the rest": 3}, "shares_of_the_lowest_empty_state_percent": {"Hf 5d": 78, "In 5p": 8, "S 3p": 7, "Cu 3d": 1, "the rest": 6}}, "structure": {"cell": {"a": 3.681, "b": 14.044, "c": 9.741}, "sites": [["Cu", "4c", 0, 0.4585, 0.25], ["In", "4c", 0, 0.7368, 0.25], ["Hf", "4a", 0, 0, 0], ["S", "4c", 0, 0.0606, 0.25], ["S", "8f", 0, 0.377, 0.0483]], "relaxed_in": "r²SCAN", "starting_structure": "a calculated one from the Alexandria database"}, "ground_state": {"method": "r²SCAN", "program": "our DFT code", "energy_above_hull_meV_per_atom": 41, "magnetic_order": "none"}, "notes_on_the_results": {"notes": ["Part of In 5p lies far down, among the s bands, which pull its lower mark down to −13.6 eV, and can pull its centre too, which comes out at −5.72 eV, so neither is given as a value.", "Part of Hf 5d lies far down, among the s bands, which pull its lower mark down to −11.8 eV, and can pull its centre too, which comes out at −4.42 eV, so neither is given as a value."]}, "run_times": {"this_property": ["Our DFT code, r²SCAN single point with density of states (12 atoms, 192 k-points, 1,536-point k-mesh for the density of states): 41 s on 16 vCPUs (AMD EPYC)."]}}